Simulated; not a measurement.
{"step": "RhCl3* + SiH3* → RhCl2* + SiH3Cl*", "face": "Rh(111)", "about": "Part of a network of reactions for the thermal atomic layer deposition of Rh on itself. The slab was cut from the crystal at rev-vdW-DF2's lattice (a = 3.811 Å), and is 6.6 Å thick, with its lowest 50% of atoms held. In rev-vdW-DF2's tests of this slab with Cl, CO and an adatom, a finer k-mesh than the energies' moved an energy of adsorption by up to 0.01 eV (0.6%), a wider cell (where the site was the same) by 0.04 eV (2.1%), and more held layers by 0.06 eV (3.0%), where the percentages are of those energies' mean size. The clean slab has no moment in rev-vdW-DF2, but r²SCAN+rVV10 has a magnetic state that is 3 meV an atom lower, which isn't used.", "method": "Plane-wave PAW DFT in our DFT code. rev-vdW-DF2 made the structures and vibrations, from starts that learned potentials proposed, and r²SCAN+rVV10, optB88-vdW and RPBE are single points on those structures. optB88-vdW is close kin to rev-vdW-DF2, so their agreement shows little, and RPBE has no dispersion, so it binds large fragments too weakly. A star marks what is adsorbed. Each fragment is alone in its cell on a clean face, where a film that grows is crowded and rough. Energies are electronic, with no zero-point energy unless they say so. The slab is Rh64, with its lowest 32 atoms held, in a cell of 1.01 nm² by 22.5 Å, with a dipole correction. Its k-mesh is 2×2 shifted for structures and 3×3 shifted for energies, which are extrapolated from a Gaussian smearing of 0.2 eV. Each energy had a search for lower electronic states. rev-vdW-DF2's also tested for a magnet, and the other methods have spin only where it found one. Reactants and products are each at their lowest found, and apart, from runs that aren't among those timed here. For a metal complex that any cycle doses, a whole silane, H2, O2, O3 and N2O, that is only among the forms in which it lands from the gas.", "search": "The learned potential PET-MAD began 36 scans and 80 guesses with the bonds half made, and refined the lowest.", "known_errors": ["Against 9 binding energies of H, O and small molecules on Ru, Rh and Ir, derived from measurements, the mean absolute error was 0.33 eV (29% of the mean size) in rev-vdW-DF2, 0.49 (43%) in r²SCAN+rVV10, 0.33 (29%) in optB88-vdW and 0.29 (25%) in RPBE. In rev-vdW-DF2, all of them were too strong. RPBE's error is mostly that of NH₃ and two alkanes, which it binds too weakly or not at all. In rev-vdW-DF2, 7 differences between them of over 0.2 eV (0.61 on average) were 25% off, and 100% had the right sign. So rev-vdW-DF2 missed our pass mark (0.2 eV and 25%, with differences under 50% off and 85% right in sign). Trends between faces are barely tested. No measured case had a halogen, a precursor or a large ligand, or was on Mo or a compound.", "In all 26 whole reactions that were checked against tabulated enthalpies (of metal halides, carbonyls and RuO₄), all four methods put the way from the gaseous precursor to the film too far uphill, by a mean 1.6 to 1.9 eV a molecule (47% to 57% of the mean size). Their spread doesn't show this error, and how it's shared among the steps is unknown.", "A random 162 steps were searched again on PET-MAD alone, about three times as hard and from another seed. In rev-vdW-DF2 its top was over 0.1 eV lower (about 14% of a typical barrier) in 24, and that much higher in 11. Only 10 of the lower ones were converged saddles that lead to the products, and those were at most 0.5 eV lower.", "As a test of the program alone, VASP made r²SCAN+rVV10 single points on the same structures for 1099 steps of smaller fragments without spin. Its barriers differed from our DFT code's by a mean 0.004 eV (0.6% of their mean size), and by at most 0.03."], "outcome": "Its barrier is unknown, which doesn't show that the step is slow. The search with the potential found no path from these reactants to these products.", "notes": ["SiH3* has no energy, as it relaxed to 3 H* + Si*.", "SiH3Cl* has no energy, as it relaxed to SiCl* + 3 H*."], "run_times": ["a search for a fragment's poses with the learned potential PET-MAD (68 atoms): 788 s on 16 vCPUs (AMD EPYC).", "a search for a step's saddles with the learned potential PET-MAD (72 atoms): 1,244 s on 16 vCPUs (AMD EPYC)."]}